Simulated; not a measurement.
{"formula": "PbC12N4H10Cl2", "space_group": "P-1", "property": "dielectric response", "method": {"name": "r²SCAN perturbation theory for the field, and r²SCAN+rVV10 finite displacements for the vibrations, at 0 K", "program": "dft", "known_error": "In our tests of r²SCAN on salts of Pb or Bi, without spin–orbit coupling, the static permittivity was typically 17% from the measured one and up to 68% (12 crystals), and no electronic permittivity under 10 was compared with a measurement, but no tested crystal was molecular or hydrogen-bonded."}, "notes": ["Harmonic stretches of bonds to H lie several per cent above the real ones.", "Any group that turns in the real crystal, and would add to the static permittivity, is held here in one orientation.", "The indices and the reflectance, at normal incidence, hold well below the gap and above the vibrations, and the polarisability is by Clausius and Mossotti's relation. A single permittivity is a mean over directions, and the single index and the reflectance follow from the mean electronic permittivity. The principal indices are listed lowest first, and the birefringence is their spread.", "Tensors have x along a and y in the plane of a and b, and a Born tensor is that of the atom at its site's listed position, with a row for each direction of the field. An element's sites are numbered in the structure's order.", "The listed frequencies are harmonic, at Γ and transverse, with each degenerate set given once. Stability away from Γ wasn't calculated.", "The remaining notes are on the crystal's structure and ground state.", "Without spin–orbit coupling, the gap in r²SCAN+rVV10 of a halide of Tl or Pb is typically about 10% too narrow."], "caution": "Some of these results are doubtful; see the notes after them.", "structure": {"cell": {"a": 4.014, "b": 8.847, "c": 10.913, "alpha": 110.56, "beta": 94.69, "gamma": 90.06}, "sites": [["Pb", "1a", 0, 0, 0], ["C", "2i", 0.0352, 0.4098, 0.803], ["C", "2i", 0.0889, 0.3062, 0.8722], ["C", "2i", 0.1731, 0.6421, 0.3138], ["C", "2i", 0.243, 0.5303, 0.383], ["C", "2i", 0.2426, 0.8948, 0.2823], ["C", "2i", 0.312, 0.7992, 0.3574], ["N", "2i", 0.0476, 0.8429, 0.1688], ["N", "2i", 0.4836, 0.5612, 0.4743], ["H", "2i", 0.0927, 0.4183, 0.3524], ["H", "2i", 0.1519, 0.5298, 0.8387], ["H", "2i", 0.2478, 0.3424, 0.964], ["H", "2i", 0.3485, 0.0167, 0.3112], ["H", "2i", 0.475, 0.8431, 0.4476], ["Cl", "2i", 0.4677, 0.7859, 0.8453]], "relaxed_in": "r²SCAN+rVV10", "starting_structure": "a measured one from the Crystallography Open Database"}, "values": {"static_permittivity": 6.49, "electronic_permittivity": 3.42, "ionic_permittivity": 3.08, "refractive_index": 1.85, "principal_refractive_indices": [1.587, 1.774, 2.141], "birefringence": 0.554, "reflectance_below_the_gap": 0.089, "electronic_polarisability_Å3_per_formula_unit": 38.5, "static_permittivity_tensor": [[8.91, -0.46, 1.16], [-0.46, 5.5, -1.09], [1.16, -1.09, 5.07]], "electronic_permittivity_tensor": [[3.04, -0.23, 0.66], [-0.23, 3.69, -0.72], [0.66, -0.72, 3.52]], "born_charges_e": [{"site": "Pb", "mean": 3.36, "tensor": [[3.68, -0.23, 0.38], [-0.01, 3.37, -0.98], [0.02, -0.7, 3.03]]}, {"site": "C1", "mean": -0.35, "tensor": [[-0.18, 0.29, -0.23], [0.07, -0.38, 0.2], [-0.1, 0.57, -0.49]]}, {"site": "C2", "mean": 0.28, "tensor": [[0.11, -0.25, 0.24], [0.17, 0.48, 0.03], [0.06, -0.56, 0.24]]}, {"site": "C3", "mean": 0.31, "tensor": [[0.15, -0.12, 0.2], [-0.17, 0.38, -0.22], [0.22, -0.32, 0.39]]}, {"site": "C4", "mean": 0.53, "tensor": [[0.41, 0.11, 0.25], [0.03, 0.63, -0.16], [0.33, 0.14, 0.55]]}, {"site": "C5", "mean": 0.23, "tensor": [[0.1, 0.13, 0.09], [-0.14, 0.32, -0.38], [0.22, 0.1, 0.26]]}, {"site": "C6", "mean": -0.3, "tensor": [[-0.13, -0.06, 0.02], [0.19, -0.63, 0.31], [-0.04, 0.12, -0.14]]}, {"site": "N1", "mean": -0.89, "tensor": [[-0.29, 0.24, -0.18], [-0.07, -1.41, 0.94], [-0.03, 0.88, -0.98]]}, {"site": "N2", "mean": -0.53, "tensor": [[-0.56, -0.02, -0.13], [0.13, -0.42, 0.14], [-0.32, -0.06, -0.59]]}, {"site": "H1", "mean": 0.07, "tensor": [[0.16, -0.08, -0.08], [-0.07, -0.06, 0.08], [-0.04, 0, 0.12]]}, {"site": "H2", "mean": 0.18, "tensor": [[0.19, 0.08, -0.01], [0.06, 0.22, 0], [-0.03, 0.08, 0.12]]}, {"site": "H3", "mean": 0.1, "tensor": [[0.09, -0.03, -0.06], [-0.06, 0.16, -0.09], [-0.08, 0.01, 0.07]]}, {"site": "H4", "mean": 0.11, "tensor": [[0.11, -0.04, -0.06], [-0.05, 0.08, -0.01], [-0.05, -0.11, 0.13]]}, {"site": "H5", "mean": 0.09, "tensor": [[0.11, -0.02, -0.09], [-0.05, 0.13, 0.03], [-0.1, 0.02, 0.03]]}, {"site": "Cl", "mean": -1.5, "tensor": [[-2.11, -0.11, -0.15], [-0.05, -1.18, -0.38], [-0.03, -0.52, -1.22]]}], "infrared_active_frequencies_cm-1": [31, 48, 57, 70, 91, 96, 100, 107, 165, 183, 291, 328, 391, 461, 526, 677, 695, 757, 839, 887, 902, 982, 999, 1015, 1020, 1077, 1115, 1225, 1249, 1310, 1333, 1361, 1449, 1523, 1575, 1629, 1665, 3093, 3131, 3137, 3160, 3191], "permittivity_that_each_adds": [0.25, 0.09, 0.39, 0.23, 0.15, 0.07, 0.94, 0.48, 0.13, 0.23, 0.01, 0.01, 0.0, 0.02, 0.02, 0.0, 0.02, 0.0, 0.01, 0.0, 0.0, 0.0, 0.0, 0.0, 0.0, 0.0, 0.0, 0.0, 0.0, 0.0, 0.0, 0.0, 0.0, 0.0, 0.0, 0.01, 0.0, 0.0, 0.0, 0.0, 0.0, 0.0], "other_optical_frequencies_cm-1": [50, 56, 89, 118, 130, 157, 161, 201, 266, 274, 361, 383, 532, 563, 649, 675, 760, 849, 907, 911, 991, 1006, 1011, 1020, 1043, 1086, 1116, 1233, 1259, 1315, 1353, 1395, 1451, 1526, 1549, 1598, 1640, 3097, 3130, 3137, 3162, 3191], "highest_polar_longitudinal_frequency_cm-1": 3191}, "ground_state": {"method": "r²SCAN+rVV10", "program": "dft", "energy_above_hull_meV_per_atom": 258, "magnetic_order": "none"}, "notes_on_the_results": {"notes": ["Light that passes straight through the layers has indices of 1.664 and 2.132, which differ by 0.468.", "For a field straight across the layers the static permittivity is 4.17. Of the 3.08 that the ions add to the mean permittivity, 0.94 comes from the vibration at 100 cm⁻¹ (kinetic energy 40% Cl, 36% Pb and 14% C), 0.48 from that at 107 cm⁻¹ (33% C, 28% Pb and 26% Cl) and 0.39 from that at 57 cm⁻¹ (36% C, 31% N and 18% Cl). The lowest vibration that adds 0.1 or more is at 31 cm⁻¹ (35% C, 24% Cl, 24% Pb and 15% N), and adds 0.25. The polar vibrations' mean frequency, weighted by what each adds and taken over inverse squares, is 69 cm⁻¹.", "The lowest optical vibration's kinetic energy is 35% C, 24% Cl, 24% Pb and 15% N, and the highest one's 92% H.", "The lowest vibration at Γ, at 31 cm⁻¹, is too near zero to tell whether the crystal would distort.", "The structure's symmetry forbids piezoelectricity."]}, "run_times": {"this_property": ["r²SCAN+rVV10 finite-difference Γ-point phonons with their ground state (29 atoms, 48 k-points): 17 min on 16 vCPUs (Intel Xeon).", "r²SCAN DFPT permittivity and Born charges with their ground state (29 atoms, 48 k-points, further k-points of its own for the field's response): 28 s on 16 vCPUs (Intel Xeon).", "Together these used 4.6 vCPU-hours."]}}